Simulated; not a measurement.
{"formula": "MgPd5Au6", "space_group": "Cmmm", "property": "optical response and colour of a metal", "method": {"name": "r²SCAN", "program": "dft", "known_error": "In our tests on 21 metals, its reflectance near 633 nm missed the measured one by 4 percentage points in the median, but by 19 to 28 in copper, TiN and AuAl₂, and in an earlier test by 38 in VN."}, "notes": ["The spectrum is that of independent particles, without local fields or spin–orbit coupling. The free electrons' damping isn't calculated, but taken as 0.1 eV. The transitions between bands are smeared by 0.1 eV, and their lifetimes, which would smooth peaks and dips, are left out.", "A reflectance is a flat surface's at normal incidence, and the colour is that of its mirror reflection in daylight. They and ε are means over polarisations. The film is free-standing and has that mean ε, and the sunlight is AM1.5G. The sphere is far smaller than the wavelength, and a value for a range is a mean over photon energy.", "r²SCAN puts the filled d bands of Au too high, so any transitions from them begin too low, in a true metal by some tenths of an eV.", "The lowest plasmon is taken as the first energy at which ε₁ rises through zero with an ε₂ under 2, or under 5 if that zero is sharp."], "values": {"unscreened_plasma_energy_of_free_electrons_eV": 5.64, "least_unscreened_plasma_energy_over_polarisations_eV": 4.94, "polarisation_of_plasmon_and_onset": "along a", "lowest_plasmon_eV": null, "interband_onset_eV": null, "reflectance_percent": {"450 nm": 51, "550 nm": 55, "633 nm": 60, "650 nm": 61}, "permittivity_at_633_nm": {"ε1": -7.1, "ε2": 15}, "interband_ε2": {"0.5 eV": 68, "0.75 eV": 26, "1 eV": 22, "1.25 eV": 22, "1.5 eV": 21, "2 eV": 14, "3 eV": 11, "5 eV": 5.0}, "plasmonic_quality_−ε1/ε2_at_633_nm": 0.47, "colour_CIELAB": {"L*": 79, "a*": 2, "b*": 4, "C*": 5}, "sunlight_absorbed_by_an_opaque_piece_percent": 35, "daylight_through_a_10_nm_film_percent": 30, "width_of_hyperbolic_range_eV": 0.0, "absorption_of_a_small_sphere_in_water_um2_per_um3": {"400 to 700 nm": 20, "700 to 1350 nm": 5.3}, "mean_interband_ε2_from_800_to_2500_nm": 27}, "structure": {"cell": {"a": 4.066, "b": 12.125, "c": 7.909}, "sites": [["Mg", "2a", 0, 0, 0], ["Pd", "2d", 0, 0, 0.5], ["Pd", "4i", 0, 0.3359, 0], ["Pd", "4j", 0, 0.3341, 0.5], ["Au", "4l", 0, 0.5, 0.2508], ["Au", "8n", 0, 0.167, 0.2501]], "relaxed_in": "r²SCAN", "starting_structure": "a calculated one from the Alexandria database"}, "ground_state": {"method": "r²SCAN", "program": "dft", "energy_above_hull_meV_per_atom": 3, "magnetic_order": "none"}, "notes_on_the_results": {"notes": ["The free electrons' plasma energy is 5.64 eV (6.0 along a, 5.9 along b and 4.9 along c). The plasmon is given for light polarised along a, where the crystal conducts best. That polarisation's ε₁ first rises through zero at 7.18 eV, but with an ε₂ of 3.3 that is too damped to count as a plasmon. With such a loss a zero counts only if its width is under a fifth of its energy, and this one's width is more than that energy. That polarisation has no plasmon up to 24 eV.", "For light polarised along a, the ε₂ of the transitions between bands is already over 1 at 0.3 eV, the lowest energy that is looked at, so no onset is given.", "At 633 nm, depending on the polarisation, it reflects 62% along a, 60% along b and 59% along c, a contrast of 3 points.", "The absorption of a small sphere of it in water has no strong, clear peak between 0.5 and 5 eV, but rises to 85 μm² per μm³ by 5 eV. The sphere's plasmon needs ε₁ near −3.5 and a small ε₂.", "From 5.89 eV to 7.27 eV, ε₁ is negative for one polarisation and positive for another. But to count as hyperbolic it has to be larger in size than ε₂ in both, and no such range is 0.05 eV wide. Within that stretch it comes nearest at 6.36 eV, where ε is −0.36 + 4.0i along a, −0.58 + 4.1i along b and 0.36 + 4.0i along c."]}, "run_times": {"this_property": ["r²SCAN single point with independent-particle optics (12 atoms, 324 k-points, 194 bands, k·p interpolation between the k-points): 3.8 min on 4 vCPUs (AMD EPYC)."]}}